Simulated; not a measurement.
{"formula": "Cu3AgAl2", "space_group": "C2/c", "property": "relaxed structure and formation energy", "method": {"name": "r²SCAN", "program": "dft", "known_error": "On alloys and other crystals with few anions or none in our tests, it missed measured formation enthalpies by 0.05 eV per atom and volumes by 1.5% on average. Its competing phases and elements may have used any of our builds. Put on one zero, their energies agreed within 0.13 meV per atom in nine of ten, but about one magnetic run in fifty ended in another state."}, "notes": ["DFT took every step of the relaxation. No distortion of lower symmetry was looked for, except any that an order of spins or orbitals brings, so the crystal may be unstable against one.", "The hull is built from a list of measured and predicted phases of these elements, in the same method. Most of those were relaxed by a learned potential and then loosely by DFT, which in a few left the potential's cell as it was.", "In our tests the cohesive energies of 22 transition metals missed by 0.4 eV per atom on average, and a compound carries its elements' errors in proportion.", "The states at the Fermi level are averaged over about 0.1 eV.", "A label such as Cu1 counts that element's sites, in the structure's order.", "The formation energy is relative to fcc Cu, fcc Ag and fcc Al.", "Our list of phases has no other structure of this formula, so none was compared."], "structure": {"cell": {"a": 5.244, "b": 7.718, "c": 8.328, "beta": 107.48}, "sites": [["Cu", "4e", 0, 0.1237, 0.25], ["Cu", "8f", 0.1597, 0.1245, 0.5684], ["Ag", "4e", 0, 0.6258, 0.25], ["Al", "8f", 0.173, 0.3748, 0.0978]], "relaxed_in": "r²SCAN", "before_relaxation": {"source": "a calculated one from the Alexandria database", "space_group": "C2/c", "cell": {"a": 5.312, "b": 7.863, "c": 8.222, "beta": 103.92}, "sites": [["Cu", "4e", 0, 0.1174, 0.25], ["Cu", "8f", 0.1627, 0.1221, 0.5675], ["Ag", "4e", 0, 0.6312, 0.25], ["Al", "8f", 0.1696, 0.3745, 0.0986]]}}, "values": {"formation_energy_eV_per_atom": -0.107, "energy_above_hull_meV_per_atom": 90, "cohesive_energy_eV_per_atom": 3.73, "band_gap_eV": 0.0, "states_at_fermi_level_per_eV_per_atom": 0.21, "unenhanced_sommerfeld_coefficient_mJ_per_K2_per_mol_of_atoms": 0.49, "density_g_per_cm3": 7.28, "volume_Å3_per_atom": 13.39, "magnetic_order": "none", "dimensions_of_bonding": 3, "is_polar": false, "nearest_neighbours_Å": {"Cu–Cu": 2.53, "Ag–Al": 2.62}, "neighbours": {"Cu1": "6 Cu (2 at 2.53, 2 at 2.72 and 2 at 2.76 Å), 2 Ag at 2.62 Å and 4 Al (2 at 2.62 and 2 at 2.63 Å) [cuboctahedron]", "Cu2": "5 Cu at 2.53 to 2.76 Å, 5 Al at 2.63 to 2.69 Å and 2 Ag at 2.73 and 2.75 Å [cuboctahedron]", "Ag": "6 Al (2 at 2.62, 2 at 2.63 and 2 at 2.76 Å) and 6 Cu (2 at 2.62, 2 at 2.73 and 2 at 2.75 Å) [cuboctahedron]", "Al": "3 Ag (1 at 2.62, 1 at 2.63 and 1 at 2.76 Å), 7 Cu at 2.62 to 2.69 Å and 2 Al at 2.79 and 2.81 Å [cuboctahedron]"}, "lowest_mixture_of_other_formulas": [{"formula": "Cu9Al4", "space_group": "P-43m", "share_of_atoms": 0.542, "formation_energy_eV_per_atom": -0.23, "structure_is_from": "the Materials Project"}, {"formula": "CuAl", "space_group": "C2/m", "share_of_atoms": 0.25, "formation_energy_eV_per_atom": -0.238, "structure_is_from": "the Materials Project"}, {"formula": "Ag4Al", "space_group": "P2_13", "share_of_atoms": 0.208, "formation_energy_eV_per_atom": -0.062, "structure_is_by_analogy": true}], "energy_above_that_mixture_meV_per_atom": 90}, "notes_on_the_results": {"notes": ["The crystal's structure is within 0.1 Å of space group Fddd.", "No lower state came from starting with parallel spins."]}, "run_times": {"relaxation_and_ground_state": ["The learned potential PET-MAD, first guess at the structure, which DFT may not use (12 atoms): 13 s on 4 vCPUs (AMD EPYC).", "r²SCAN single point, 4 runs (12 atoms): from 18 s (196 k-points, light settings) to 28 s (240 k-points, light settings) on 4 vCPUs (Intel Xeon), summing to 85 s.", "r²SCAN single point, 5 runs (12 atoms): from 9 s (196 k-points, spin-polarised, light settings) to 15 s (600 k-points) on 16 vCPUs (Intel Xeon), summing to 61 s.", "r²SCAN relaxation, 5 runs (12 atoms): from 12 s (96 k-points, 6 steps) to 39 s (600 k-points, 7 steps) on 16 vCPUs (Intel Xeon), summing to 2.3 min.", "r²SCAN single point with band energies (12 atoms, 288 k-points, bands at 399 k-points): 30 s on 16 vCPUs (Intel Xeon).", "Together these used 67 vCPU-minutes."]}}